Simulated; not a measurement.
{"material": "amorphous Ba₂Nd₂O₅ on 4H-SiC", "family": "amorphous insulators on GaN and silicon carbide", "design": {"channel": "4H-SiC", "host": "Nd", "guest": "Ba", "share": 0.5, "nitrogen": 0}, "what": "one periodic stack of amorphous Ba₂Nd₂O₅ and 4H-SiC(0001), with two interfaces", "formula": "Ba18Nd18C120H24O57Si120", "method": "Quenched from the melt with the learned potential PET-MAD, and partly relaxed in r²SCAN (our DFT code) with the channel's inner planes held. The barriers use this stack's line-up, HSE06 edges for the channel, and dielectric-dependent PBE0 edges for the vibrating glass. The channel is two mirrored halves, whose backs are capped with hydrogen and face each other across a gap.", "check_against_measurements": {"summary": "Barriers for holes were compared with 18 photoemission values from three groups, mostly of simple oxides on GaN. A change of insulator within one group's values was 0.63 eV off, against 1.03 eV for predicting no change, but among the metal oxides alone it was hardly better than predicting no change. Barriers for electrons failed the same check (1.6 eV off, no better than no change), and oxynitrides, the interface's own dipole and the other properties are unchecked.", "properties": {"barrier for holes": {"bar": "missed, with an error in a change of 0.63 eV, where 0.5 was allowed and predicting no change gives 1.03", "least_change_taken_as_resolved": "0.65 eV"}}, "failed": {"barrier for electrons": "an error in a change of 1.63 eV, against a bar of 0.50 and 1.60 for predicting no change"}}, "known_limit": "Against 12 measured cases on GaN and SiC, ten of this method's conduction edges were within about 0.8 eV, as often high as low. MgO's was about 3 eV too low, and that of an oxide of Al and Ti 1.5 eV too high. So a change in the barrier for electrons between insulators was no better than predicting none. Where our DFT code holds a lanthanide's 4f shell in the core, it uses pslibrary's PAW files with an added f projector. That projector was set by agreement with VASP, so a repeat in VASP isn't wholly independent.", "caveats": ["The learned potential treated Nd as La. DFT has Nd with its 4f shell in the core, so the edges leave out any 4f levels.", "By our own rule, a cell is partly crystallised if its cations' strongest Bragg peak is over half a perfect crystal's. Glassy ones have 0.15 to 0.4 of it, and some lie between.", "The hybrid's gaps of these glasses can miss those of real films by about 2 eV either way. Silica's is 9.9 eV against a measured 8.9 (Afanas'ev and Stesmans, 2000), and MgO's barriers on GaN are 2.3 eV for holes and 0.1 for electrons, against a measured 1.2 and 2.8 (Supardan and colleagues, 2019)."], "quench_ps": 13.8, "partly_crystallised": false, "strongest_bragg_peak_of_the_cations": 0.443, "barriers_ev": {"electrons": -0.654, "holes": 1.649}, "r2scan_gap_at_one_k_point_ev": 1.622, "largest_force_left_ev_angstrom": 0.215, "structure_from_learned_potential": {"lattice_angstrom": [[9.228, 5.328, 0.0], [-9.228, 5.328, 0.0], [0.0, 0.0, 49.633]], "sites_fractional": [["Si", 0.9913, 0.4943, 0.5517], ["Si", 0.1638, 0.8319, 0.5544], ["Si", 0.9998, 0.0066, 0.5527], ["Si", 0.1637, 0.3346, 0.5525], ["Si", 0.3316, 0.6682, 0.5538], ["Si", 0.3319, 0.1683, 0.5542], ["Si", 0.4982, 0.5006, 0.5537], ["Si", 0.6654, 0.8332, 0.5531], ["Si", 0.5046, 0.9989, 0.5528], ["Si", 0.6646, 0.3324, 0.5527], ["Si", 0.8329, 0.6676, 0.5531], ["Si", 0.8329, 0.1675, 0.5404], ["C", 0.1624, 0.6646, 0.5406], ["C", 0.3341, 0.9998, 0.5416], ["C", 0.1669, 0.1693, 0.5398], ["C", 0.3318, 0.5011, 0.5404], ["C", 0.4992, 0.8318, 0.5396], ["C", 0.4983, 0.3334, 0.5404], ["C", 0.6658, 0.667, 0.5403], ["C", 0.8311, 0.9982, 0.5385], ["C", 0.6651, 0.1678, 0.5382], ["C", 0.8292, 0.4998, 0.5393], ["C", 0.9998, 0.8368, 0.5406], ["C", 0.0007, 0.3348, 0.5376], ["Si", 0.1661, 0.667, 0.5022], ["Si", 0.3328, 0.9995, 0.5025], ["Si", 0.1676, 0.1672, 0.5018], ["Si", 0.3336, 0.5004, 0.5021], ["Si", 0.4991, 0.8321, 0.5018], ["Si", 0.4994, 0.3337, 0.5021], ["Si", 0.6659, 0.6661, 0.502], ["Si", 0.8329, 0.998, 0.5002], ["Si", 0.6648, 0.1669, 0.5001], ["Si", 0.8323, 0.5007, 0.5015], ["Si", 0.0005, 0.834, 0.5022], ["Si", 0.0018, 0.3351, 0.4998], ["C", 0.1667, 0.5, 0.4888], ["C", 0.3333, 0.8333, 0.4888], ["C", 0.1667, 1.0, 0.4888], ["C", 0.3333, 0.3333, 0.4888], ["C", 0.5, 0.6667, 0.4888], ["C", 0.5, 0.1667, 0.4888], ["C", 0.6667, 0.5, 0.4888], ["C", 0.8333, 0.8333, 0.4888], ["C", 0.6667, 1.0, 0.4888], ["C", 0.8333, 0.3333, 0.4888], ["C", 0.0, 0.6667, 0.4888], ["C", 0.0, 0.1667, 0.4888], ["Si", 0.1667, 0.5, 0.4507], ["Si", 0.3333, 0.8333, 0.4507], ["Si", 0.1667, 1.0, 0.4507], ["Si", 0.3333, 0.3333, 0.4507], ["Si", 0.5, 0.6667, 0.4507], ["Si", 0.5, 0.1667, 0.4507], ["Si", 0.6667, 0.5, 0.4507], ["Si", 0.8333, 0.8333, 0.4507], ["Si", 0.6667, 1.0, 0.4507], ["Si", 0.8333, 0.3333, 0.4507], ["Si", 0.0, 0.6667, 0.4507], ["Si", 0.0, 0.1667, 0.4507], ["C", 0.1667, 0.6667, 0.438], ["C", 0.3333, 0.0, 0.438], ["C", 0.1667, 0.1667, 0.438], ["C", 0.3333, 0.5, 0.438], ["C", 0.5, 0.8333, 0.438], ["C", 0.5, 0.3333, 0.438], ["C", 0.6667, 0.6667, 0.438], ["C", 0.8333, 0.0, 0.438], ["C", 0.6667, 0.1667, 0.438], ["C", 0.8333, 0.5, 0.438], ["C", 0.0, 0.8333, 0.438], ["C", 0.0, 0.3333, 0.438], ["Si", 0.1667, 0.6667, 0.3999], ["Si", 0.3333, 0.0, 0.3999], ["Si", 0.1667, 0.1667, 0.3999], ["Si", 0.3333, 0.5, 0.3999], ["Si", 0.5, 0.8333, 0.3999], ["Si", 0.5, 0.3333, 0.3999], ["Si", 0.6667, 0.6667, 0.3999], ["Si", 0.8333, 0.0, 0.3999], ["Si", 0.6667, 0.1667, 0.3999], ["Si", 0.8333, 0.5, 0.3999], ["Si", 0.0, 0.8333, 0.3999], ["Si", 0.0, 0.3333, 0.3999], ["C", 1.0, 0.5, 0.3874], ["C", 0.1667, 0.8333, 0.3874], ["C", 0.0, 0.0, 0.3874], ["C", 0.1667, 0.3333, 0.3874], ["C", 0.3333, 0.6667, 0.3874], ["C", 0.3333, 0.1667, 0.3874], ["C", 0.5, 0.5, 0.3874], ["C", 0.6667, 0.8333, 0.3874], ["C", 0.5, 1.0, 0.3874], ["C", 0.6667, 0.3333, 0.3874], ["C", 0.8333, 0.6667, 0.3874], ["C", 0.8333, 0.1667, 0.3874], ["Si", 1.0, 0.5, 0.3492], ["Si", 0.1667, 0.8333, 0.3492], ["Si", 0.0, 0.0, 0.3492], ["Si", 0.1667, 0.3333, 0.3492], ["Si", 0.3333, 0.6667, 0.3492], ["Si", 0.3333, 0.1667, 0.3492], ["Si", 0.5, 0.5, 0.3492], ["Si", 0.6667, 0.8333, 0.3492], ["Si", 0.5, 1.0, 0.3492], ["Si", 0.6667, 0.3333, 0.3492], ["Si", 0.8333, 0.6667, 0.3492], ["Si", 0.8333, 0.1667, 0.3492], ["C", 0.1667, 0.6667, 0.3365], ["C", 0.3333, 0.0, 0.3365], ["C", 0.1667, 0.1667, 0.3365], ["C", 0.3333, 0.5, 0.3365], ["C", 0.5, 0.8333, 0.3365], ["C", 0.5, 0.3333, 0.3365], ["C", 0.6667, 0.6667, 0.3365], ["C", 0.8333, 0.0, 0.3365], ["C", 0.6667, 0.1667, 0.3365], ["C", 0.8333, 0.5, 0.3365], ["C", 0.0, 0.8333, 0.3365], ["C", 0.0, 0.3333, 0.3365], ["H", 0.1667, 0.6667, 0.315], ["H", 0.3333, 0.0, 0.315], ["H", 0.1667, 0.1667, 0.315], ["H", 0.3333, 0.5, 0.315], ["H", 0.5, 0.8333, 0.315], ["H", 0.5, 0.3333, 0.315], ["H", 0.6667, 0.6667, 0.315], ["H", 0.8333, 0.0, 0.315], ["H", 0.6667, 0.1667, 0.315], ["H", 0.8333, 0.5, 0.315], ["H", 0.0, 0.8333, 0.315], ["H", 0.0, 0.3333, 0.315], ["Si", 0.9989, 0.5006, 0.9977], ["Si", 0.1675, 0.8368, 0.9984], ["Si", 0.9981, 0.002, 0.9994], ["Si", 0.1674, 0.3339, 0.9977], ["Si", 0.3361, 0.663, 0.9981], ["Si", 0.3347, 0.1686, 0.9985], ["Si", 0.5055, 0.5023, 0.9989], ["Si", 0.6673, 0.8336, 0.011], ["Si", 0.4989, 0.9997, 0.9997], ["Si", 0.6667, 0.3327, 0.0003], ["Si", 0.8387, 0.6778, 0.9999], ["Si", 0.8269, 0.164, 0.9988], ["C", 0.1689, 0.6676, 0.0107], ["C", 0.3339, 0.0015, 0.012], ["C", 0.1669, 0.1676, 0.0116], ["C", 0.3357, 0.4991, 0.0117], ["C", 0.4987, 0.8327, 0.013], ["C", 0.5003, 0.3341, 0.0122], ["C", 0.6686, 0.667, 0.0139], ["C", 0.8339, 0.0024, 0.0135], ["C", 0.6646, 0.1656, 0.0129], ["C", 0.8339, 0.5044, 0.0117], ["C", 0.0037, 0.8389, 0.0128], ["C", 0.9979, 0.3321, 0.011], ["Si", 0.1666, 0.6662, 0.0496], ["Si", 0.3332, 0.0008, 0.0502], ["Si", 0.1673, 0.167, 0.05], ["Si", 0.3329, 0.499, 0.05], ["Si", 0.498, 0.833, 0.0517], ["Si", 0.4992, 0.3328, 0.0503], ["Si", 0.6668, 0.6651, 0.052], ["Si", 0.8351, 0.0021, 0.0519], ["Si", 0.6664, 0.1671, 0.0507], ["Si", 0.8341, 0.5009, 0.0501], ["Si", 0.0016, 0.8345, 0.0506], ["Si", 0.9997, 0.3337, 0.0497], ["C", 0.1667, 0.5, 0.0633], ["C", 0.3333, 0.8333, 0.0633], ["C", 0.1667, 1.0, 0.0633], ["C", 0.3333, 0.3333, 0.0633], ["C", 0.5, 0.6667, 0.0633], ["C", 0.5, 0.1667, 0.0633], ["C", 0.6667, 0.5, 0.0633], ["C", 0.8333, 0.8333, 0.0633], ["C", 0.6667, 1.0, 0.0633], ["C", 0.8333, 0.3333, 0.0633], ["C", 0.0, 0.6667, 0.0633], ["C", 0.0, 0.1667, 0.0633], ["Si", 0.1667, 0.5, 0.1015], ["Si", 0.3333, 0.8333, 0.1015], ["Si", 0.1667, 1.0, 0.1015], ["Si", 0.3333, 0.3333, 0.1015], ["Si", 0.5, 0.6667, 0.1015], ["Si", 0.5, 0.1667, 0.1015], ["Si", 0.6667, 0.5, 0.1015], ["Si", 0.8333, 0.8333, 0.1015], ["Si", 0.6667, 1.0, 0.1015], ["Si", 0.8333, 0.3333, 0.1015], ["Si", 0.0, 0.6667, 0.1015], ["Si", 0.0, 0.1667, 0.1015], ["C", 0.1667, 0.6667, 0.1142], ["C", 0.3333, 0.0, 0.1142], ["C", 0.1667, 0.1667, 0.1142], ["C", 0.3333, 0.5, 0.1142], ["C", 0.5, 0.8333, 0.1142], ["C", 0.5, 0.3333, 0.1142], ["C", 0.6667, 0.6667, 0.1142], ["C", 0.8333, 0.0, 0.1142], ["C", 0.6667, 0.1667, 0.1142], ["C", 0.8333, 0.5, 0.1142], ["C", 0.0, 0.8333, 0.1142], ["C", 0.0, 0.3333, 0.1142], ["Si", 0.1667, 0.6667, 0.1522], ["Si", 0.3333, 0.0, 0.1522], ["Si", 0.1667, 0.1667, 0.1522], ["Si", 0.3333, 0.5, 0.1522], ["Si", 0.5, 0.8333, 0.1522], ["Si", 0.5, 0.3333, 0.1522], ["Si", 0.6667, 0.6667, 0.1522], ["Si", 0.8333, 0.0, 0.1522], ["Si", 0.6667, 0.1667, 0.1522], ["Si", 0.8333, 0.5, 0.1522], ["Si", 0.0, 0.8333, 0.1522], ["Si", 0.0, 0.3333, 0.1522], ["C", 1.0, 0.5, 0.1648], ["C", 0.1667, 0.8333, 0.1648], ["C", 0.0, 0.0, 0.1648], ["C", 0.1667, 0.3333, 0.1648], ["C", 0.3333, 0.6667, 0.1648], ["C", 0.3333, 0.1667, 0.1648], ["C", 0.5, 0.5, 0.1648], ["C", 0.6667, 0.8333, 0.1648], ["C", 0.5, 1.0, 0.1648], ["C", 0.6667, 0.3333, 0.1648], ["C", 0.8333, 0.6667, 0.1648], ["C", 0.8333, 0.1667, 0.1648], ["Si", 1.0, 0.5, 0.2029], ["Si", 0.1667, 0.8333, 0.2029], ["Si", 0.0, 0.0, 0.2029], ["Si", 0.1667, 0.3333, 0.2029], ["Si", 0.3333, 0.6667, 0.2029], ["Si", 0.3333, 0.1667, 0.2029], ["Si", 0.5, 0.5, 0.2029], ["Si", 0.6667, 0.8333, 0.2029], ["Si", 0.5, 1.0, 0.2029], ["Si", 0.6667, 0.3333, 0.2029], ["Si", 0.8333, 0.6667, 0.2029], ["Si", 0.8333, 0.1667, 0.2029], ["C", 0.1667, 0.6667, 0.2156], ["C", 0.3333, 0.0, 0.2156], ["C", 0.1667, 0.1667, 0.2156], ["C", 0.3333, 0.5, 0.2156], ["C", 0.5, 0.8333, 0.2156], ["C", 0.5, 0.3333, 0.2156], ["C", 0.6667, 0.6667, 0.2156], ["C", 0.8333, 0.0, 0.2156], ["C", 0.6667, 0.1667, 0.2156], ["C", 0.8333, 0.5, 0.2156], ["C", 0.0, 0.8333, 0.2156], ["C", 0.0, 0.3333, 0.2156], ["H", 0.1667, 0.6667, 0.2372], ["H", 0.3333, 0.0, 0.2372], ["H", 0.1667, 0.1667, 0.2372], ["H", 0.3333, 0.5, 0.2372], ["H", 0.5, 0.8333, 0.2372], ["H", 0.5, 0.3333, 0.2372], ["H", 0.6667, 0.6667, 0.2372], ["H", 0.8333, 0.0, 0.2372], ["H", 0.6667, 0.1667, 0.2372], ["H", 0.8333, 0.5, 0.2372], ["H", 0.0, 0.8333, 0.2372], ["H", 0.0, 0.3333, 0.2372], ["Nd", 0.4283, 0.3939, 0.6882], ["O", 0.9823, 0.8661, 0.704], ["O", 0.5773, 0.3639, 0.9079], ["Nd", 0.5243, 0.151, 0.9344], ["Nd", 0.111, 0.5934, 0.6169], ["O", 0.5155, 0.6457, 0.7806], ["O", 0.3281, 0.8741, 0.7218], ["Ba", 0.8886, 0.6232, 0.6804], ["O", 0.2154, 0.0061, 0.8034], ["Nd", 0.6877, 0.483, 0.6173], ["O", 0.671, 0.1128, 0.9021], ["O", 0.1817, 0.2007, 0.9067], ["O", 0.8515, 0.7326, 0.7691], ["O", 0.3098, 0.5237, 0.7089], ["Ba", 0.9376, 0.7824, 0.8165], ["O", 0.7884, 0.7225, 0.643], ["Nd", 0.1433, 0.0263, 0.9369], ["O", 0.2533, 0.1972, 0.7146], ["O", 0.7558, 0.869, 0.8171], ["O", 0.5365, 0.147, 0.84], ["O", 0.3925, 0.7688, 0.8357], ["Nd", 0.4823, 0.9213, 0.8784], ["O", 0.145, 0.7955, 0.6493], ["Ba", 0.7664, 0.9015, 0.6884], ["O", 0.9731, 0.096, 0.7728], ["O", 0.1713, 0.3356, 0.9651], ["O", 0.6665, 0.3242, 0.9674], ["O", 0.3343, 0.6773, 0.5866], ["Nd", 0.7899, 0.5213, 0.9401], ["O", 0.2349, 0.7422, 0.7815], ["Ba", 0.5581, 0.1315, 0.7362], ["O", 0.6629, 0.3149, 0.5851], ["Nd", 0.5333, 0.6402, 0.8262], ["Nd", 0.399, 0.9488, 0.8073], ["Nd", 0.6751, 0.3356, 0.8085], ["O", 0.1417, 0.3351, 0.5848], ["Nd", 0.3566, 0.6699, 0.7465], ["O", 0.3379, 0.1683, 0.965], ["O", 0.9404, 0.5052, 0.909], ["O", 0.5397, 0.522, 0.967], ["O", 0.1166, 0.092, 0.6446], ["O", 0.497, 0.9834, 0.9671], ["Ba", 0.379, 0.01, 0.6188], ["O", 0.1638, 0.8478, 0.9656], ["O", 0.295, 0.4211, 0.8251], ["O", 0.5412, 0.0129, 0.5845], ["Ba", 0.1167, 0.8831, 0.7508], ["O", 0.9899, 0.5003, 0.9648], ["Nd", 0.2683, 0.3111, 0.6189], ["O", 0.6478, 0.4631, 0.7078], ["O", 0.4869, 0.4661, 0.6425], ["Ba", 0.3481, 0.2121, 0.8699], ["O", 0.1564, 0.8253, 0.5875], ["O", 0.554, 0.3329, 0.7703], ["O", 0.9666, 0.4577, 0.5834], ["O", 0.1813, 0.4499, 0.7684], ["O", 0.6797, 0.8481, 0.5855], ["Ba", 0.2761, 0.2632, 0.7841], ["O", 0.5735, 0.911, 0.6487], ["Nd", 0.5197, 0.702, 0.6193], ["Ba", 0.3392, 0.7428, 0.6782], ["O", 0.4392, 0.1797, 0.6677], ["Ba", 0.2021, 0.6969, 0.9317], ["Nd", 0.1688, 0.5403, 0.809], ["O", 0.4607, 0.7512, 0.9063], ["Ba", 0.7654, 0.3624, 0.8741], ["Ba", 0.9007, 0.1466, 0.8178], ["Nd", 0.9873, 0.8715, 0.6174], ["Ba", 0.0567, 0.2722, 0.7287], ["O", 0.6812, 0.5281, 0.8303], ["O", 0.8543, 0.4333, 0.6418], ["O", 0.361, 0.6698, 0.9658], ["Nd", 0.1996, 0.0153, 0.6824], ["O", 0.9856, 0.0239, 0.5848], ["O", 0.9791, 0.0052, 0.9669], ["O", 0.8368, 0.666, 0.586], ["O", 0.9146, 0.3982, 0.8203], ["O", 0.2717, 0.5491, 0.6378], ["Ba", 0.684, 0.2013, 0.6695], ["Nd", 0.6459, 0.5657, 0.7497], ["O", 0.6188, 0.7674, 0.7301], ["O", 0.803, 0.1356, 0.9667], ["Ba", 0.9683, 0.2797, 0.9317], ["O", 0.7763, 0.1338, 0.7105], ["Nd", 0.7364, 0.9092, 0.7685], ["O", 0.8393, 0.7042, 0.9678], ["O", 0.4975, 0.5028, 0.5868], ["Ba", 0.6337, 0.8569, 0.9472], ["O", 0.6252, 0.0552, 0.7816], ["Ba", 0.376, 0.4558, 0.9301], ["O", 0.3309, 0.9907, 0.9025], ["O", 0.325, 0.1727, 0.5871], ["Ba", 0.8092, 0.1476, 0.6018]]}, "structure_after_r2scan": {"lattice_angstrom": [[9.228, 5.328, 0.0], [-9.228, 5.328, 0.0], [0.0, 0.0, 49.633]], "sites_fractional": [["Si", 0.9923, 0.4962, 0.5521], ["Si", 0.1651, 0.8304, 0.5544], ["Si", 0.0009, 0.0039, 0.5531], ["Si", 0.1634, 0.3333, 0.553], ["Si", 0.3331, 0.6673, 0.5537], ["Si", 0.3323, 0.167, 0.5536], ["Si", 0.499, 0.4984, 0.5542], ["Si", 0.6644, 0.8312, 0.5524], ["Si", 0.5043, 0.9973, 0.5528], ["Si", 0.6647, 0.3308, 0.5526], ["Si", 0.8329, 0.6664, 0.5532], ["Si", 0.8333, 0.1684, 0.5405], ["C", 0.1642, 0.6645, 0.5407], ["C", 0.3342, 0.9987, 0.5415], ["C", 0.1663, 0.1678, 0.54], ["C", 0.3325, 0.4997, 0.5408], ["C", 0.4989, 0.8309, 0.5394], ["C", 0.4987, 0.3326, 0.5403], ["C", 0.6657, 0.6655, 0.5403], ["C", 0.8323, 0.9993, 0.539], ["C", 0.665, 0.1662, 0.5382], ["C", 0.8295, 0.4992, 0.5393], ["C", 0.0003, 0.8351, 0.5408], ["C", 0.0006, 0.335, 0.5381], ["Si", 0.1664, 0.6669, 0.5023], ["Si", 0.3329, 0.9991, 0.5025], ["Si", 0.1675, 0.1669, 0.502], ["Si", 0.3338, 0.4999, 0.5023], ["Si", 0.4987, 0.8317, 0.5017], ["Si", 0.4997, 0.3339, 0.5021], ["Si", 0.6656, 0.6654, 0.5021], ["Si", 0.8331, 0.9983, 0.5003], ["Si", 0.6649, 0.1667, 0.5001], ["Si", 0.8323, 0.5006, 0.5017], ["Si", 0.0008, 0.8337, 0.5023], ["Si", 0.0018, 0.3351, 0.5], ["C", 0.1667, 0.5, 0.4888], ["C", 0.3333, 0.8333, 0.4888], ["C", 0.1667, 1.0, 0.4888], ["C", 0.3333, 0.3333, 0.4888], ["C", 0.5, 0.6667, 0.4888], ["C", 0.5, 0.1667, 0.4888], ["C", 0.6667, 0.5, 0.4888], ["C", 0.8333, 0.8333, 0.4888], ["C", 0.6667, 1.0, 0.4888], ["C", 0.8333, 0.3333, 0.4888], ["C", 0.0, 0.6667, 0.4888], ["C", 0.0, 0.1667, 0.4888], ["Si", 0.1667, 0.5, 0.4507], ["Si", 0.3333, 0.8333, 0.4507], ["Si", 0.1667, 1.0, 0.4507], ["Si", 0.3333, 0.3333, 0.4507], ["Si", 0.5, 0.6667, 0.4507], ["Si", 0.5, 0.1667, 0.4507], ["Si", 0.6667, 0.5, 0.4507], ["Si", 0.8333, 0.8333, 0.4507], ["Si", 0.6667, 1.0, 0.4507], ["Si", 0.8333, 0.3333, 0.4507], ["Si", 0.0, 0.6667, 0.4507], ["Si", 0.0, 0.1667, 0.4507], ["C", 0.1667, 0.6667, 0.438], ["C", 0.3333, 0.0, 0.438], ["C", 0.1667, 0.1667, 0.438], ["C", 0.3333, 0.5, 0.438], ["C", 0.5, 0.8333, 0.438], ["C", 0.5, 0.3333, 0.438], ["C", 0.6667, 0.6667, 0.438], ["C", 0.8333, 0.0, 0.438], ["C", 0.6667, 0.1667, 0.438], ["C", 0.8333, 0.5, 0.438], ["C", 0.0, 0.8333, 0.438], ["C", 0.0, 0.3333, 0.438], ["Si", 0.1667, 0.6667, 0.3999], ["Si", 0.3333, 0.0, 0.3999], ["Si", 0.1667, 0.1667, 0.3999], ["Si", 0.3333, 0.5, 0.3999], ["Si", 0.5, 0.8333, 0.3999], ["Si", 0.5, 0.3333, 0.3999], ["Si", 0.6667, 0.6667, 0.3999], ["Si", 0.8333, 0.0, 0.3999], ["Si", 0.6667, 0.1667, 0.3999], ["Si", 0.8333, 0.5, 0.3999], ["Si", 0.0, 0.8333, 0.3999], ["Si", 0.0, 0.3333, 0.3999], ["C", 1.0, 0.5, 0.3874], ["C", 0.1667, 0.8333, 0.3874], ["C", 0.0, 0.0, 0.3874], ["C", 0.1667, 0.3333, 0.3874], ["C", 0.3333, 0.6667, 0.3874], ["C", 0.3333, 0.1667, 0.3874], ["C", 0.5, 0.5, 0.3874], ["C", 0.6667, 0.8333, 0.3874], ["C", 0.5, 1.0, 0.3874], ["C", 0.6667, 0.3333, 0.3874], ["C", 0.8333, 0.6667, 0.3874], ["C", 0.8333, 0.1667, 0.3874], ["Si", 1.0, 0.5, 0.3492], ["Si", 0.1667, 0.8333, 0.3492], ["Si", 0.0, 0.0, 0.3492], ["Si", 0.1667, 0.3333, 0.3492], ["Si", 0.3333, 0.6667, 0.3492], ["Si", 0.3333, 0.1667, 0.3492], ["Si", 0.5, 0.5, 0.3492], ["Si", 0.6667, 0.8333, 0.3492], ["Si", 0.5, 1.0, 0.3492], ["Si", 0.6667, 0.3333, 0.3492], ["Si", 0.8333, 0.6667, 0.3492], ["Si", 0.8333, 0.1667, 0.3492], ["C", 0.1667, 0.6667, 0.3365], ["C", 0.3333, 0.0, 0.3365], ["C", 0.1667, 0.1667, 0.3365], ["C", 0.3333, 0.5, 0.3365], ["C", 0.5, 0.8333, 0.3365], ["C", 0.5, 0.3333, 0.3365], ["C", 0.6667, 0.6667, 0.3365], ["C", 0.8333, 0.0, 0.3365], ["C", 0.6667, 0.1667, 0.3365], ["C", 0.8333, 0.5, 0.3365], ["C", 0.0, 0.8333, 0.3365], ["C", 0.0, 0.3333, 0.3365], ["H", 0.1667, 0.6667, 0.315], ["H", 0.3333, 0.0, 0.315], ["H", 0.1667, 0.1667, 0.315], ["H", 0.3333, 0.5, 0.315], ["H", 0.5, 0.8333, 0.315], ["H", 0.5, 0.3333, 0.315], ["H", 0.6667, 0.6667, 0.315], ["H", 0.8333, 0.0, 0.315], ["H", 0.6667, 0.1667, 0.315], ["H", 0.8333, 0.5, 0.315], ["H", 0.0, 0.8333, 0.315], ["H", 0.0, 0.3333, 0.315], ["Si", 0.998, 0.4995, 0.9979], ["Si", 0.1673, 0.8364, 0.9984], ["Si", 0.9992, 0.0012, 0.9992], ["Si", 0.1678, 0.3335, 0.998], ["Si", 0.3359, 0.6622, 0.9985], ["Si", 0.3363, 0.1683, 0.9989], ["Si", 0.5053, 0.5014, 0.9992], ["Si", 0.6679, 0.8333, 0.0104], ["Si", 0.4989, 0.9989, 0.9999], ["Si", 0.6662, 0.3311, 0.0005], ["Si", 0.838, 0.6768, 0.9996], ["Si", 0.8268, 0.1631, 0.999], ["C", 0.1683, 0.667, 0.0106], ["C", 0.3339, 0.0007, 0.0121], ["C", 0.1678, 0.1671, 0.0115], ["C", 0.3354, 0.4982, 0.012], ["C", 0.4991, 0.8321, 0.0131], ["C", 0.5008, 0.3336, 0.0124], ["C", 0.6686, 0.667, 0.0138], ["C", 0.8347, 0.0018, 0.0134], ["C", 0.6648, 0.1649, 0.0131], ["C", 0.8332, 0.5033, 0.0116], ["C", 0.003, 0.8375, 0.0127], ["C", 0.9982, 0.3318, 0.011], ["Si", 0.1664, 0.6661, 0.0495], ["Si", 0.3332, 0.0006, 0.0502], ["Si", 0.1674, 0.1666, 0.0499], ["Si", 0.3328, 0.4987, 0.05], ["Si", 0.4984, 0.8329, 0.0517], ["Si", 0.4992, 0.3327, 0.0504], ["Si", 0.6668, 0.6653, 0.0519], ["Si", 0.835, 0.0016, 0.0518], ["Si", 0.6662, 0.1668, 0.0507], ["Si", 0.8339, 0.5009, 0.05], ["Si", 0.0014, 0.8342, 0.0504], ["Si", 0.9995, 0.3334, 0.0496], ["C", 0.1667, 0.5, 0.0633], ["C", 0.3333, 0.8333, 0.0633], ["C", 0.1667, 1.0, 0.0633], ["C", 0.3333, 0.3333, 0.0633], ["C", 0.5, 0.6667, 0.0633], ["C", 0.5, 0.1667, 0.0633], ["C", 0.6667, 0.5, 0.0633], ["C", 0.8333, 0.8333, 0.0633], ["C", 0.6667, 1.0, 0.0633], ["C", 0.8333, 0.3333, 0.0633], ["C", 0.0, 0.6667, 0.0633], ["C", 0.0, 0.1667, 0.0633], ["Si", 0.1667, 0.5, 0.1015], ["Si", 0.3333, 0.8333, 0.1015], ["Si", 0.1667, 1.0, 0.1015], ["Si", 0.3333, 0.3333, 0.1015], ["Si", 0.5, 0.6667, 0.1015], ["Si", 0.5, 0.1667, 0.1015], ["Si", 0.6667, 0.5, 0.1015], ["Si", 0.8333, 0.8333, 0.1015], ["Si", 0.6667, 1.0, 0.1015], ["Si", 0.8333, 0.3333, 0.1015], ["Si", 0.0, 0.6667, 0.1015], ["Si", 0.0, 0.1667, 0.1015], ["C", 0.1667, 0.6667, 0.1142], ["C", 0.3333, 0.0, 0.1142], ["C", 0.1667, 0.1667, 0.1142], ["C", 0.3333, 0.5, 0.1142], ["C", 0.5, 0.8333, 0.1142], ["C", 0.5, 0.3333, 0.1142], ["C", 0.6667, 0.6667, 0.1142], ["C", 0.8333, 0.0, 0.1142], ["C", 0.6667, 0.1667, 0.1142], ["C", 0.8333, 0.5, 0.1142], ["C", 0.0, 0.8333, 0.1142], ["C", 0.0, 0.3333, 0.1142], ["Si", 0.1667, 0.6667, 0.1522], ["Si", 0.3333, 0.0, 0.1522], ["Si", 0.1667, 0.1667, 0.1522], ["Si", 0.3333, 0.5, 0.1522], ["Si", 0.5, 0.8333, 0.1522], ["Si", 0.5, 0.3333, 0.1522], ["Si", 0.6667, 0.6667, 0.1522], ["Si", 0.8333, 0.0, 0.1522], ["Si", 0.6667, 0.1667, 0.1522], ["Si", 0.8333, 0.5, 0.1522], ["Si", 0.0, 0.8333, 0.1522], ["Si", 0.0, 0.3333, 0.1522], ["C", 1.0, 0.5, 0.1648], ["C", 0.1667, 0.8333, 0.1648], ["C", 0.0, 0.0, 0.1648], ["C", 0.1667, 0.3333, 0.1648], ["C", 0.3333, 0.6667, 0.1648], ["C", 0.3333, 0.1667, 0.1648], ["C", 0.5, 0.5, 0.1648], ["C", 0.6667, 0.8333, 0.1648], ["C", 0.5, 1.0, 0.1648], ["C", 0.6667, 0.3333, 0.1648], ["C", 0.8333, 0.6667, 0.1648], ["C", 0.8333, 0.1667, 0.1648], ["Si", 1.0, 0.5, 0.2029], ["Si", 0.1667, 0.8333, 0.2029], ["Si", 0.0, 0.0, 0.2029], ["Si", 0.1667, 0.3333, 0.2029], ["Si", 0.3333, 0.6667, 0.2029], ["Si", 0.3333, 0.1667, 0.2029], ["Si", 0.5, 0.5, 0.2029], ["Si", 0.6667, 0.8333, 0.2029], ["Si", 0.5, 1.0, 0.2029], ["Si", 0.6667, 0.3333, 0.2029], ["Si", 0.8333, 0.6667, 0.2029], ["Si", 0.8333, 0.1667, 0.2029], ["C", 0.1667, 0.6667, 0.2156], ["C", 0.3333, 0.0, 0.2156], ["C", 0.1667, 0.1667, 0.2156], ["C", 0.3333, 0.5, 0.2156], ["C", 0.5, 0.8333, 0.2156], ["C", 0.5, 0.3333, 0.2156], ["C", 0.6667, 0.6667, 0.2156], ["C", 0.8333, 0.0, 0.2156], ["C", 0.6667, 0.1667, 0.2156], ["C", 0.8333, 0.5, 0.2156], ["C", 0.0, 0.8333, 0.2156], ["C", 0.0, 0.3333, 0.2156], ["H", 0.1667, 0.6667, 0.2372], ["H", 0.3333, 0.0, 0.2372], ["H", 0.1667, 0.1667, 0.2372], ["H", 0.3333, 0.5, 0.2372], ["H", 0.5, 0.8333, 0.2372], ["H", 0.5, 0.3333, 0.2372], ["H", 0.6667, 0.6667, 0.2372], ["H", 0.8333, 0.0, 0.2372], ["H", 0.6667, 0.1667, 0.2372], ["H", 0.8333, 0.5, 0.2372], ["H", 0.0, 0.8333, 0.2372], ["H", 0.0, 0.3333, 0.2372], ["Nd", 0.432, 0.3784, 0.6885], ["O", 0.9997, 0.8408, 0.7048], ["O", 0.5843, 0.3617, 0.9096], ["Nd", 0.5305, 0.1472, 0.9351], ["Nd", 0.1302, 0.59, 0.616], ["O", 0.5193, 0.6177, 0.7823], ["O", 0.3391, 0.8252, 0.7262], ["Ba", 0.8948, 0.6002, 0.6796], ["O", 0.2198, 0.9654, 0.8018], ["Nd", 0.7045, 0.4757, 0.6167], ["O", 0.6719, 0.1072, 0.9032], ["O", 0.187, 0.2011, 0.9069], ["O", 0.8535, 0.6992, 0.7714], ["O", 0.3411, 0.5187, 0.7069], ["Ba", 0.9416, 0.751, 0.8185], ["O", 0.7966, 0.7084, 0.6427], ["Nd", 0.1566, 0.0315, 0.9385], ["O", 0.2481, 0.1821, 0.7105], ["O", 0.7585, 0.8315, 0.8199], ["O", 0.5455, 0.121, 0.8394], ["O", 0.4215, 0.767, 0.8395], ["Nd", 0.4829, 0.9207, 0.8799], ["O", 0.1487, 0.7795, 0.647], ["Ba", 0.7627, 0.8567, 0.6906], ["O", 0.9707, 0.0732, 0.7765], ["O", 0.1723, 0.336, 0.9653], ["O", 0.6653, 0.319, 0.9676], ["O", 0.3395, 0.6763, 0.5867], ["Nd", 0.7889, 0.5139, 0.9415], ["O", 0.2493, 0.7062, 0.7837], ["Ba", 0.5597, 0.0896, 0.7349], ["O", 0.6614, 0.3093, 0.5848], ["Nd", 0.5297, 0.6165, 0.8271], ["Nd", 0.4087, 0.915, 0.8079], ["Nd", 0.6677, 0.314, 0.8101], ["O", 0.1403, 0.3325, 0.5853], ["Nd", 0.3694, 0.6413, 0.7472], ["O", 0.3444, 0.17, 0.9653], ["O", 0.9402, 0.5101, 0.9089], ["O", 0.5401, 0.5204, 0.9673], ["O", 0.1508, 0.0828, 0.642], ["O", 0.4958, 0.981, 0.9674], ["Ba", 0.3844, 0.0199, 0.6187], ["O", 0.1648, 0.8491, 0.9657], ["O", 0.2914, 0.3986, 0.8265], ["O", 0.5391, 0.0082, 0.5846], ["Ba", 0.1228, 0.8362, 0.7517], ["O", 0.9864, 0.498, 0.965], ["Nd", 0.2789, 0.3062, 0.6172], ["O", 0.6517, 0.4692, 0.7081], ["O", 0.4911, 0.395, 0.6428], ["Ba", 0.3609, 0.2201, 0.8722], ["O", 0.1601, 0.8219, 0.5878], ["O", 0.5557, 0.3071, 0.7711], ["O", 0.9721, 0.4696, 0.5839], ["O", 0.1873, 0.4167, 0.767], ["O", 0.6779, 0.8459, 0.5849], ["Ba", 0.2689, 0.2263, 0.787], ["O", 0.593, 0.8887, 0.648], ["Nd", 0.5269, 0.6946, 0.6173], ["Ba", 0.3508, 0.7365, 0.6779], ["O", 0.4492, 0.0985, 0.6781], ["Ba", 0.2031, 0.697, 0.9324], ["Nd", 0.16, 0.4963, 0.8065], ["O", 0.4616, 0.7509, 0.908], ["Ba", 0.7684, 0.361, 0.8751], ["Ba", 0.8569, 0.1084, 0.8195], ["Nd", 0.9957, 0.8568, 0.6165], ["Ba", 0.0515, 0.2312, 0.7298], ["O", 0.6592, 0.4878, 0.8343], ["O", 0.8629, 0.4231, 0.6411], ["O", 0.3607, 0.6673, 0.9663], ["Nd", 0.2019, 0.9989, 0.6808], ["O", 0.9858, 0.0133, 0.5856], ["O", 0.9846, 0.0065, 0.9666], ["O", 0.8362, 0.6654, 0.5861], ["O", 0.9097, 0.3806, 0.8179], ["O", 0.2937, 0.5377, 0.637], ["Ba", 0.6984, 0.1683, 0.667], ["Nd", 0.6461, 0.538, 0.7514], ["O", 0.6284, 0.7453, 0.734], ["O", 0.8019, 0.1338, 0.9669], ["Ba", 0.9696, 0.2753, 0.9325], ["O", 0.7806, 0.1049, 0.7092], ["Nd", 0.744, 0.871, 0.7723], ["O", 0.8376, 0.7012, 0.9673], ["O", 0.4998, 0.4981, 0.5875], ["Ba", 0.6311, 0.852, 0.9479], ["O", 0.6278, 0.0104, 0.7834], ["Ba", 0.3766, 0.4569, 0.931], ["O", 0.3358, 0.9923, 0.9047], ["O", 0.3256, 0.1696, 0.5865], ["Ba", 0.8076, 0.1187, 0.6007]]}, "definitions": "The barrier for holes is the channel's valence edge less the insulator's, and that for electrons is the insulator's conduction edge less the channel's. By our own rule, the glass's valence edge passes over one filled level for every 20 anions, which in oxides usually puts it 0.2 to 0.7 eV under the highest, and with nitrogen can put it further. Its conduction edge passes over up to as many empty levels that are spread over fewer than ten atoms.", "run_times": ["r²SCAN and HSE06 on the channel's crystal in our DFT code (8 atoms): 8 s on 16 vCPUs (Intel Xeon).", "melt, quench and vibrations of the glass with PET-MAD, 6 runs (90 atoms): 1,084 to 1,585 s each on 4 vCPUs (AMD EPYC).", "r²SCAN relaxation of the glass in our DFT code, 6 runs (90 atoms): 203 to 936 s each on 16 vCPUs (AMD EPYC, Intel Xeon).", "levels of the glass in our DFT code, once with HSE06 and twice with dielectric-dependent PBE0, 6 runs (90 atoms): 260 to 542 s each on 16 vCPUs (AMD EPYC).", "melt and quench of the insulator on the channel with PET-MAD, 10 runs (261 atoms): 776 to 1,365 s each on 16 vCPUs (AMD EPYC, Intel Xeon).", "r²SCAN relaxation of the stack in our DFT code, 10 runs (357 atoms): 245 to 830 s each on 16 vCPUs (AMD EPYC, Intel Xeon)."]}